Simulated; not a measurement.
{"series": "the reactions of one O vacancy (at O56, a vacancy of O) in a stack of amorphous ZrO₂ on amorphous Al₂O₃, by the reagent", "what_changes": "the reagent", "about": "These values are gathered from the members' own records, and the series may have further members that aren't given here. A pair of members is compared in the methods that have both. The methods disagree on it if two put it in opposite orders, each by more than any stated margin, and it's otherwise too close to tell if one is within that margin. Signs are counted likewise. A percentage is null where the mean size is within the margin. Agreement between methods doesn't show that they're right.", "quantities": [{"quantity": "the barrier from the start, in eV", "methods_and_checks": [{"for": ["H that leaves", "a proton that strips its H"], "about": "Plane-wave PAW DFT, with waves that fade out about a cutoff of 510 eV and end at 561, the one k-point (¼, ¼, ¼) and 0.01 eV of Gaussian smearing. A learned potential proposed each route, and r²SCAN and HSE06 each relaxed its ends and its elastic band, unless a member's note says otherwise. The other hybrids are single points on HSE06's path, and the other functionals on r²SCAN's. Each member has its own lowest route, so the partner atoms can differ, as well as what the series changes. A route has a start and an end. Each is this route's own local minimum, with the reactants or the products side by side, and their lowest form can lie well under it. Against 10 measured activation energies of H₂'s reaction with dangling bonds and of the H's loss, with zero-point terms, HSE06 was 0.35 eV off on average (16% of their size). That missed our marks, but beat predicting no change between like cases. The others' mean misses were: HISS 0.36 eV (17%), r²SCAN 0.39 eV (18%). At the Si and Ge of a channel, its barriers counted from H₂ in the gas were on average 0.33 eV too low (21%), and its energies to free an H atom 0.48 eV too high (18%). Some of the measured barriers count from H₂ dissolved in the oxide, which could move that first error by 0.1 eV (6%) either way. Those are all in Si, SiGe, SiC or SiO₂, and no other material's, passivant's or step's energy was checked."}, {"for": ["H₂"], "about": "Plane-wave PAW DFT, with waves that fade out about a cutoff of 510 eV and end at 561, the one k-point (¼, ¼, ¼) and 0.01 eV of Gaussian smearing. A learned potential proposed each route, and r²SCAN and HSE06 each relaxed its ends and its elastic band, unless a member's note says otherwise. The other hybrids are single points on HSE06's path, and the other functionals on r²SCAN's. Each member has its own lowest route, so the partner atoms can differ, as well as what the series changes. A route has a start and an end. Each is this route's own local minimum, with the reactants or the products side by side, and their lowest form can lie well under it. A site alone was relaxed once from the clean stack's structure, with no search for lower forms. Against 10 measured activation energies of H₂'s reaction with dangling bonds and of the H's loss, with zero-point terms, HSE06 was 0.35 eV off on average (16% of their size). That missed our marks, but beat predicting no change between like cases. The others' mean misses were: HISS 0.36 eV (17%), r²SCAN 0.39 eV (18%). At the Si and Ge of a channel, its barriers counted from H₂ in the gas were on average 0.33 eV too low (21%), and its energies to free an H atom 0.48 eV too high (18%). Some of the measured barriers count from H₂ dissolved in the oxide, which could move that first error by 0.1 eV (6%) either way. Those are all in Si, SiGe, SiC or SiO₂, and no other material's, passivant's or step's energy was checked."}], "members": [{"member": "H that leaves", "note": "The step is H in the O vacancy → the vacancy + H on a nearby anion, in a cell of charge +1. The two paths differ in whether Zr36–O184, Zr31–O99 and Zr36–O52 change, so some of the functionals' spread may come from that.", "HSE06": 2.11, "HISS": 2.34, "r²SCAN": 2.07}, {"member": "H₂", "note": "The step is the O vacancy + H₂ → 2 H on its cations. In HSE06 and r²SCAN the start reacted as it relaxed, so it was relaxed again with Zr5–H251, Zr9–H251 and Zr26–H252 held apart, at about a learned potential's distance. It is no minimum, and energies that count from it depend on that distance. In HSE06 and r²SCAN the start's H₂ is stretched, so it is bound to the site and not free. In HSE06 and r²SCAN the program warned that the band's barrier is doubtful. In HSE06 and r²SCAN no point of the path is higher than its start, which stands for the top. In HSE06 and r²SCAN the path from the start has to climb at least 0.23 eV out of a well past the top, which is more than its barrier. So no rate is given that way. In HSE06 and r²SCAN the path passes a well of at least 0.23 eV, so it is more than one step, and only one of its tops was climbed. The two paths differ in whether Zr16–O52 changes, so some of the functionals' spread may come from that.", "HSE06": 0.0, "HISS": 0.0, "r²SCAN": 0.0, "r²SCAN+rVV10": 0.0, "RPBE": 0.0}, {"member": "a proton that strips its H", "note": "The step is H in the O vacancy + H on a nearby anion → the vacancy + H₂, in a cell of charge +2. The two paths differ in whether Zr16–O52 changes, so some of the functionals' spread may come from that.", "HSE06": 0.54, "HISS": 0.63, "r²SCAN": 0.4}], "agreement": {"margin": 0.05, "all methods": {"on_each_member's_sign": {"agree": 2, "disagree": 0, "too_close_to_tell": 1}, "on_each_pair's_order": {"agree": 3, "disagree": 0}}, "HISS against HSE06": {"on_each_member's_sign": {"agree": 2, "disagree": 0, "too_close_to_tell": 1}, "on_each_pair's_order": {"agree": 3, "disagree": 0}, "mean_difference": 0.107, "mean_absolute_difference_as_percent_of_the_mean_size": 12.1, "mean_absolute_difference_in_changes_between_members_as_percent_of_their_mean_size": 10.9}, "r²SCAN against HSE06": {"on_each_member's_sign": {"agree": 2, "disagree": 0, "too_close_to_tell": 1}, "on_each_pair's_order": {"agree": 3, "disagree": 0}, "mean_difference": -0.06, "mean_absolute_difference_as_percent_of_the_mean_size": 6.8, "mean_absolute_difference_in_changes_between_members_as_percent_of_their_mean_size": 6.6}}}, {"quantity": "the reverse barrier, in eV", "methods_and_checks": [{"for": ["H that leaves", "a proton that strips its H"], "about": "Plane-wave PAW DFT, with waves that fade out about a cutoff of 510 eV and end at 561, the one k-point (¼, ¼, ¼) and 0.01 eV of Gaussian smearing. A learned potential proposed each route, and r²SCAN and HSE06 each relaxed its ends and its elastic band, unless a member's note says otherwise. The other hybrids are single points on HSE06's path, and the other functionals on r²SCAN's. Each member has its own lowest route, so the partner atoms can differ, as well as what the series changes. A route has a start and an end. Each is this route's own local minimum, with the reactants or the products side by side, and their lowest form can lie well under it. Against 10 measured activation energies of H₂'s reaction with dangling bonds and of the H's loss, with zero-point terms, HSE06 was 0.35 eV off on average (16% of their size). That missed our marks, but beat predicting no change between like cases. The others' mean misses were: HISS 0.36 eV (17%), r²SCAN 0.39 eV (18%). At the Si and Ge of a channel, its barriers counted from H₂ in the gas were on average 0.33 eV too low (21%), and its energies to free an H atom 0.48 eV too high (18%). Some of the measured barriers count from H₂ dissolved in the oxide, which could move that first error by 0.1 eV (6%) either way. Those are all in Si, SiGe, SiC or SiO₂, and no other material's, passivant's or step's energy was checked."}, {"for": ["H₂"], "about": "Plane-wave PAW DFT, with waves that fade out about a cutoff of 510 eV and end at 561, the one k-point (¼, ¼, ¼) and 0.01 eV of Gaussian smearing. A learned potential proposed each route, and r²SCAN and HSE06 each relaxed its ends and its elastic band, unless a member's note says otherwise. The other hybrids are single points on HSE06's path, and the other functionals on r²SCAN's. Each member has its own lowest route, so the partner atoms can differ, as well as what the series changes. A route has a start and an end. Each is this route's own local minimum, with the reactants or the products side by side, and their lowest form can lie well under it. A site alone was relaxed once from the clean stack's structure, with no search for lower forms. Against 10 measured activation energies of H₂'s reaction with dangling bonds and of the H's loss, with zero-point terms, HSE06 was 0.35 eV off on average (16% of their size). That missed our marks, but beat predicting no change between like cases. The others' mean misses were: HISS 0.36 eV (17%), r²SCAN 0.39 eV (18%). At the Si and Ge of a channel, its barriers counted from H₂ in the gas were on average 0.33 eV too low (21%), and its energies to free an H atom 0.48 eV too high (18%). Some of the measured barriers count from H₂ dissolved in the oxide, which could move that first error by 0.1 eV (6%) either way. Those are all in Si, SiGe, SiC or SiO₂, and no other material's, passivant's or step's energy was checked."}], "members": [{"member": "H that leaves", "note": "The step is H in the O vacancy → the vacancy + H on a nearby anion, in a cell of charge +1. The two paths differ in whether Zr36–O184, Zr31–O99 and Zr36–O52 change, so some of the functionals' spread may come from that.", "HSE06": 0.15, "HISS": 0.2, "r²SCAN": 0.07}, {"member": "H₂", "note": "The step is the O vacancy + H₂ → 2 H on its cations. In HSE06 and r²SCAN the start reacted as it relaxed, so it was relaxed again with Zr5–H251, Zr9–H251 and Zr26–H252 held apart, at about a learned potential's distance. It is no minimum, and energies that count from it depend on that distance. In HSE06 and r²SCAN the start's H₂ is stretched, so it is bound to the site and not free. In HSE06 and r²SCAN the program warned that the band's barrier is doubtful. In HSE06 and r²SCAN no point of the path is higher than its start, which stands for the top. In HSE06 and r²SCAN the path from the start has to climb at least 0.23 eV out of a well past the top, which is more than its barrier. So no rate is given that way. In HSE06 and r²SCAN the path passes a well of at least 0.23 eV, so it is more than one step, and only one of its tops was climbed. The two paths differ in whether Zr16–O52 changes, so some of the functionals' spread may come from that.", "HSE06": 1.63, "HISS": 1.76, "r²SCAN": 1.61, "r²SCAN+rVV10": 1.6, "RPBE": 1.43}, {"member": "a proton that strips its H", "note": "The step is H in the O vacancy + H on a nearby anion → the vacancy + H₂, in a cell of charge +2. The two paths differ in whether Zr16–O52 changes, so some of the functionals' spread may come from that.", "HSE06": 0.54, "HISS": 0.61, "r²SCAN": 0.53}], "agreement": {"margin": 0.05, "all methods": {"on_each_member's_sign": {"agree": 3, "disagree": 0}, "on_each_pair's_order": {"agree": 3, "disagree": 0}}, "HISS against HSE06": {"on_each_member's_sign": {"agree": 3, "disagree": 0}, "on_each_pair's_order": {"agree": 3, "disagree": 0}, "mean_difference": 0.0833, "mean_absolute_difference_as_percent_of_the_mean_size": 10.8, "mean_absolute_difference_in_changes_between_members_as_percent_of_their_mean_size": 5.4}, "r²SCAN against HSE06": {"on_each_member's_sign": {"agree": 3, "disagree": 0}, "on_each_pair's_order": {"agree": 3, "disagree": 0}, "mean_difference": -0.0367, "mean_absolute_difference_as_percent_of_the_mean_size": 4.7, "mean_absolute_difference_in_changes_between_members_as_percent_of_their_mean_size": 4.7}}}, {"quantity": "the reaction energy, in eV", "methods_and_checks": [{"for": ["H that leaves", "a proton that strips its H"], "about": "Plane-wave PAW DFT, with waves that fade out about a cutoff of 510 eV and end at 561, the one k-point (¼, ¼, ¼) and 0.01 eV of Gaussian smearing. A learned potential proposed each route, and r²SCAN and HSE06 each relaxed its ends and its elastic band, unless a member's note says otherwise. The other hybrids are single points on HSE06's path, and the other functionals on r²SCAN's. Each member has its own lowest route, so the partner atoms can differ, as well as what the series changes. A route has a start and an end. Each is this route's own local minimum, with the reactants or the products side by side, and their lowest form can lie well under it. Against 10 measured activation energies of H₂'s reaction with dangling bonds and of the H's loss, with zero-point terms, HSE06 was 0.35 eV off on average (16% of their size). That missed our marks, but beat predicting no change between like cases. The others' mean misses were: HISS 0.36 eV (17%), r²SCAN 0.39 eV (18%). At the Si and Ge of a channel, its barriers counted from H₂ in the gas were on average 0.33 eV too low (21%), and its energies to free an H atom 0.48 eV too high (18%). Some of the measured barriers count from H₂ dissolved in the oxide, which could move that first error by 0.1 eV (6%) either way. Those are all in Si, SiGe, SiC or SiO₂, and no other material's, passivant's or step's energy was checked."}, {"for": ["H₂"], "about": "Plane-wave PAW DFT, with waves that fade out about a cutoff of 510 eV and end at 561, the one k-point (¼, ¼, ¼) and 0.01 eV of Gaussian smearing. A learned potential proposed each route, and r²SCAN and HSE06 each relaxed its ends and its elastic band, unless a member's note says otherwise. The other hybrids are single points on HSE06's path, and the other functionals on r²SCAN's. Each member has its own lowest route, so the partner atoms can differ, as well as what the series changes. A route has a start and an end. Each is this route's own local minimum, with the reactants or the products side by side, and their lowest form can lie well under it. A site alone was relaxed once from the clean stack's structure, with no search for lower forms. Against 10 measured activation energies of H₂'s reaction with dangling bonds and of the H's loss, with zero-point terms, HSE06 was 0.35 eV off on average (16% of their size). That missed our marks, but beat predicting no change between like cases. The others' mean misses were: HISS 0.36 eV (17%), r²SCAN 0.39 eV (18%). At the Si and Ge of a channel, its barriers counted from H₂ in the gas were on average 0.33 eV too low (21%), and its energies to free an H atom 0.48 eV too high (18%). Some of the measured barriers count from H₂ dissolved in the oxide, which could move that first error by 0.1 eV (6%) either way. Those are all in Si, SiGe, SiC or SiO₂, and no other material's, passivant's or step's energy was checked."}], "members": [{"member": "H that leaves", "note": "The step is H in the O vacancy → the vacancy + H on a nearby anion, in a cell of charge +1. The two paths differ in whether Zr36–O184, Zr31–O99 and Zr36–O52 change, so some of the functionals' spread may come from that.", "HSE06": 1.96, "HISS": 2.14, "r²SCAN": 1.99}, {"member": "H₂", "note": "The step is the O vacancy + H₂ → 2 H on its cations. In HSE06 and r²SCAN the start reacted as it relaxed, so it was relaxed again with Zr5–H251, Zr9–H251 and Zr26–H252 held apart, at about a learned potential's distance. It is no minimum, and energies that count from it depend on that distance. In HSE06 and r²SCAN the start's H₂ is stretched, so it is bound to the site and not free. In HSE06 and r²SCAN the program warned that the band's barrier is doubtful. In HSE06 and r²SCAN no point of the path is higher than its start, which stands for the top. In HSE06 and r²SCAN the path from the start has to climb at least 0.23 eV out of a well past the top, which is more than its barrier. So no rate is given that way. In HSE06 and r²SCAN the path passes a well of at least 0.23 eV, so it is more than one step, and only one of its tops was climbed. The two paths differ in whether Zr16–O52 changes, so some of the functionals' spread may come from that.", "HSE06": -1.63, "HISS": -1.76, "r²SCAN": -1.61, "r²SCAN+rVV10": -1.6, "RPBE": -1.43}, {"member": "a proton that strips its H", "note": "The step is H in the O vacancy + H on a nearby anion → the vacancy + H₂, in a cell of charge +2. The two paths differ in whether Zr16–O52 changes, so some of the functionals' spread may come from that.", "HSE06": 0.0, "HISS": 0.02, "r²SCAN": -0.13}], "agreement": {"margin": 0.05, "all methods": {"on_each_member's_sign": {"agree": 2, "disagree": 0, "too_close_to_tell": 1}, "on_each_pair's_order": {"agree": 3, "disagree": 0}}, "HISS against HSE06": {"on_each_member's_sign": {"agree": 2, "disagree": 0, "too_close_to_tell": 1}, "on_each_pair's_order": {"agree": 3, "disagree": 0}, "mean_difference": 0.0233, "mean_absolute_difference_as_percent_of_the_mean_size": 9.2, "mean_absolute_difference_in_changes_between_members_as_percent_of_their_mean_size": 8.6}, "r²SCAN against HSE06": {"on_each_member's_sign": {"agree": 2, "disagree": 0, "too_close_to_tell": 1}, "on_each_pair's_order": {"agree": 3, "disagree": 0}, "mean_difference": -0.0267, "mean_absolute_difference_as_percent_of_the_mean_size": 5.0, "mean_absolute_difference_in_changes_between_members_as_percent_of_their_mean_size": 4.5}}}]}